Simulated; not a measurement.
{"formula": "SrAg3Au9", "space_group": "C2/m", "property": "orbital make-up of the electronic states", "method": {"name": "r²SCAN, with Löwdin's projections of the states", "program": "our DFT code", "known_error": "In our tests on 61 crystals, our DFT code and VASP agreed within 0.05 eV on a centre and 1 point on a share nine times in ten, but another choice of orbitals often changes a share by 10 to 60% of itself, and typically moves a centre by 0.1 eV, or by 0.3 for an early metal's d and 0.7 for a metal's p."}, "notes": ["Our DFT code projects the states on free atoms' orbitals, made orthogonal by Löwdin's method, and our own script averages over energy, so counts and shares are approximate.", "A shell's centre is the mean energy of the middle 80% of its filled states, over all its element's atoms, and its marks are the means around their 10% and 90% points. Its count includes its share of the bonds, so a formally empty shell has one too.", "Energies are from the Fermi level, and states are counted down to −12 eV. A shell may have gaps between its marks, so its centre is a mean and needn't be a level. Weight in a distant band can pull a mark far out, and the centre too.", "Densities of states are of both spins, and are converged to about 5%, except beside narrow peaks and in dips. Those at the Fermi level are averaged over about 0.1 eV, so beside a steep edge they take in its tail.", "The empty d shell of Sr is projected on for the shares, and not for the counts.", "The d shell of Sr is wide enough to take in part of the neighbours' states, so its weight at the Fermi level can be too high.", "These states are calculated without spin–orbit coupling, which would split Au 5d."], "caution": "Some of these results are doubtful; see the notes after them.", "values": {"filled_shells": {"Ag 4d": {"electrons_per_atom": 9.8, "centre_eV": -4.78, "lower_mark_eV": -6.3, "upper_mark_eV": -2.9}, "Au 5d": {"electrons_per_atom": 9.8, "centre_eV": -4.13, "lower_mark_eV": -6.0, "upper_mark_eV": -2.5}}, "states_at_the_fermi_level_per_eV_per_atom": 0.22, "mean_states_per_eV_per_atom_in_ranges_from_the_fermi_level": {"−1.5 to 0 eV": 0.27, "−0.3 to 0 eV": 0.22, "0 to 0.3 eV": 0.26, "0 to 1.5 eV": 0.28}, "shares_at_the_fermi_level_percent": {"Au 5d": 18, "Sr 4d": 9, "Ag 4d": 5, "the rest": 69}, "states_at_the_fermi_level_per_eV_per_atom_of_its_element": {"Sr 4d": 0.25, "Ag 4d": 0.045, "Au 5d": 0.057}}, "structure": {"cell": {"a": 5.639, "b": 13.335, "c": 7.243, "beta": 112.8}, "sites": [["Sr", "2a", 0, 0, 0], ["Ag", "2c", 0, 0, 0.5], ["Ag", "4e", 0.25, 0.25, 0], ["Au", "2d", 0, 0.5, 0.5], ["Au", "8j", 0.1082, 0.3908, 0.2172], ["Au", "8j", 0.1694, 0.175, 0.3475]], "relaxed_in": "r²SCAN", "starting_structure": "a calculated one from the Alexandria database"}, "ground_state": {"method": "r²SCAN", "program": "our DFT code", "energy_above_hull_meV_per_atom": 54, "magnetic_order": "none"}, "notes_on_the_results": {"notes": ["Within 1.5 eV of the Fermi level the density of states, per eV and atom and averaged over about 0.1 eV, is highest (0.39) at the upper end of that range. Within 1.5 eV of the Fermi level it is lowest (0.21) at −0.10 eV.", "The rest of the states lies in shells that aren't named, such as most elements' outer s, or in no orbital, as between the atoms. At the Fermi level it is so large that the named shells are a poor description. Most metals' empty p shells aren't projected on, so their neighbours' counts and shares take in part of that weight."]}, "run_times": {"this_property": ["Our DFT code, r²SCAN single point with density of states, 2 runs (13 atoms, 384 k-points, 1,960-point k-mesh for the density of states): 2.2 to 2.3 min each on 16 vCPUs (Intel Xeon).", "Of these, the runs added for the analysis of the shells (methods run: r²SCAN) used 36 vCPU-minutes.", "Of these, the runs added for the analysis of the Fermi level (methods run: r²SCAN) used 37 vCPU-minutes.", "A calculation may also rest on runs that weren't added for it."]}}